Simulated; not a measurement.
{"material": "amorphous AlGaO₃ on 4H-SiC", "family": "amorphous insulators on GaN and silicon carbide", "design": {"channel": "4H-SiC", "host": "Al", "guest": "Ga", "share": 0.5, "nitrogen": 0}, "what": "one cell of amorphous AlGaO₃", "formula": "Al25Ga25O75", "method": "Quenched from the melt with the learned potential PET-MAD, which also gave the vibrations, and relaxed with its cell in r²SCAN (our DFT code). The gap with vibrations is from one snapshot, so its difference from the gap at rest is noisy. A gap is at Γ. It passes over one filled level for every 20 anions, and up to as many empty ones that are spread over fewer than ten atoms. The optical permittivity is from r²SCAN in VASP.", "check_against_measurements": {"summary": "Barriers for holes were compared with 18 photoemission values from three groups, mostly of simple oxides on GaN. A change of insulator within one group's values was 0.63 eV off, against 1.03 eV for predicting no change, but among the metal oxides alone it was hardly better than predicting no change. Barriers for electrons failed the same check (1.6 eV off, no better than no change), and oxynitrides, the interface's own dipole and the other properties are unchecked.", "properties": {"barrier for holes": {"bar": "missed, with an error in a change of 0.63 eV, where 0.5 was allowed and predicting no change gives 1.03", "least_change_taken_as_resolved": "0.65 eV"}}, "failed": {"barrier for electrons": "an error in a change of 1.63 eV, against a bar of 0.50 and 1.60 for predicting no change"}}, "known_limit": "Against 12 measured cases on GaN and SiC, ten of this method's conduction edges were within about 0.8 eV, as often high as low. MgO's was about 3 eV too low, and that of an oxide of Al and Ti 1.5 eV too high. So a change in the barrier for electrons between insulators was no better than predicting none.", "caveats": ["By our own rule, a cell is partly crystallised if its cations' strongest Bragg peak is over half a perfect crystal's. Glassy ones have 0.15 to 0.4 of it, and some lie between.", "The hybrid's gaps of these glasses can miss those of real films by about 2 eV either way. Silica's is 9.9 eV against a measured 8.9 (Afanas'ev and Stesmans, 2000), and MgO's barriers on GaN are 2.3 eV for holes and 0.1 for electrons, against a measured 1.2 and 2.8 (Supardan and colleagues, 2019)."], "quench_ps": 15.0, "partly_crystallised": false, "density_g_cm3": 3.989, "optical_permittivity_zz": 2.948, "gap_ev": {"r2scan": 3.055, "hse06": 4.183, "dielectric_dependent_pbe0": 5.824, "dielectric_dependent_pbe0_with_vibrations": 5.616}, "cations": {"Al": {"anions_around": 4.56, "median_bond_angstrom": 1.802}, "Ga": {"anions_around": 4.48, "median_bond_angstrom": 1.89}}, "largest_force_left_ev_angstrom": 0.046, "structure_from_learned_potential": {"lattice_angstrom": [[11.483, 0.0, 0.0], [0.0, 11.483, 0.0], [0.0, 0.0, 11.483]], "sites_fractional": [["O", 0.6265, 0.1013, 0.8605], ["O", 0.8558, 0.3424, 0.5686], ["O", 0.0911, 0.4637, 0.4514], ["O", 0.275, 0.6126, 0.5908], ["Al", 0.4224, 0.5967, 0.6433], ["Ga", 0.2329, 0.0285, 0.22], ["Al", 0.3808, 0.9576, 0.412], ["Al", 0.9461, 0.4021, 0.2263], ["O", 0.4729, 0.7088, 0.1907], ["O", 0.7202, 0.172, 0.6089], ["Ga", 0.777, 0.661, 0.9035], ["Ga", 0.9686, 0.4652, 0.5677], ["Ga", 0.8952, 0.2, 0.1119], ["O", 0.6814, 0.7138, 0.5209], ["O", 0.0106, 0.5635, 0.6899], ["O", 0.005, 0.1315, 0.642], ["O", 0.9059, 0.6102, 0.5071], ["Al", 0.3713, 0.5858, 0.1815], ["Al", 0.1543, 0.864, 0.3903], ["Al", 0.3373, 0.96, 0.9832], ["O", 0.629, 0.3192, 0.7685], ["Ga", 0.423, 0.3342, 0.6219], ["Al", 0.6509, 0.2494, 0.9226], ["Al", 0.8074, 0.0568, 0.9205], ["O", 0.3866, 0.0182, 0.8542], ["Al", 0.6195, 0.5916, 0.4511], ["Ga", 0.8724, 0.1756, 0.5661], ["Al", 0.2874, 0.1864, 0.4031], ["O", 0.4676, 0.5959, 0.4768], ["O", 0.6965, 0.6132, 0.3159], ["O", 0.3153, 0.3233, 0.4983], ["O", 0.5207, 0.7141, 0.6694], ["O", 0.8587, 0.8102, 0.8816], ["Al", 0.8053, 0.8674, 0.7367], ["O", 0.514, 0.9006, 0.4475], ["Ga", 0.0352, 0.2517, 0.7506], ["O", 0.1388, 0.2067, 0.4622], ["O", 0.5503, 0.3015, 0.532], ["Al", 0.2122, 0.687, 0.7174], ["Ga", 0.3154, 0.5286, 0.9118], ["O", 0.0602, 0.194, 0.0938], ["O", 0.8191, 0.019, 0.7751], ["O", 0.4694, 0.4646, 0.6977], ["Al", 0.1655, 0.3471, 0.5167], ["Al", 0.9103, 0.919, 0.4664], ["Ga", 0.1086, 0.5554, 0.3155], ["Ga", 0.9462, 0.7075, 0.6347], ["O", 0.356, 0.6313, 0.7951], ["Ga", 0.2597, 0.2878, 0.8773], ["O", 0.0808, 0.7739, 0.0725], ["O", 0.1434, 0.652, 0.8623], ["O", 0.0922, 0.7767, 0.6686], ["O", 0.314, 0.8116, 0.9598], ["O", 0.7124, 0.652, 0.0481], ["O", 0.5352, 0.2329, 0.0197], ["O", 0.8764, 0.0698, 0.4412], ["O", 0.2791, 0.6017, 0.0547], ["O", 0.1074, 0.9318, 0.255], ["Ga", 0.6564, 0.0641, 0.708], ["O", 0.6923, 0.4019, 0.9491], ["Ga", 0.4492, 0.3505, 0.0674], ["Al", 0.1754, 0.2833, 0.1501], ["Ga", 0.4213, 0.7848, 0.8202], ["O", 0.6613, 0.1471, 0.3796], ["O", 0.8851, 0.2698, 0.282], ["O", 0.2364, 0.0242, 0.4151], ["O", 0.2225, 0.0399, 0.6534], ["Al", 0.581, 0.4522, 0.8403], ["O", 0.8882, 0.8178, 0.3502], ["O", 0.719, 0.9681, 0.01], ["O", 0.4441, 0.4557, 0.1809], ["O", 0.6739, 0.5059, 0.5729], ["O", 0.1039, 0.9315, 0.8807], ["O", 0.6657, 0.9083, 0.6722], ["Ga", 0.1619, 0.9109, 0.7351], ["O", 0.953, 0.357, 0.84], ["O", 0.4224, 0.1168, 0.4211], ["O", 0.2918, 0.8151, 0.4384], ["Ga", 0.6411, 0.6876, 0.1771], ["Al", 0.7984, 0.1479, 0.3279], ["O", 0.0606, 0.9352, 0.4905], ["O", 0.8962, 0.3687, 0.0882], ["Al", 0.6741, 0.6361, 0.6674], ["O", 0.9413, 0.5495, 0.2762], ["O", 0.349, 0.2489, 0.7441], ["O", 0.9438, 0.0276, 0.9915], ["O", 0.0917, 0.7249, 0.3254], ["Ga", 0.3234, 0.6597, 0.4395], ["Al", 0.7664, 0.9328, 0.1496], ["Al", 0.0129, 0.812, 0.2161], ["O", 0.8018, 0.7022, 0.721], ["Ga", 0.9706, 0.8616, 0.9805], ["Al", 0.8461, 0.4051, 0.9499], ["Al", 0.1966, 0.7204, 0.9918], ["Al", 0.4872, 0.8693, 0.1877], ["O", 0.105, 0.405, 0.2179], ["O", 0.8172, 0.0731, 0.196], ["O", 0.6533, 0.5828, 0.8118], ["Ga", 0.5802, 0.8304, 0.5646], ["Al", 0.1228, 0.0714, 0.5351], ["O", 0.1935, 0.4353, 0.8617], ["O", 0.2982, 0.8232, 0.7215], ["Ga", 0.6862, 0.3444, 0.6159], ["O", 0.8824, 0.8596, 0.6016], ["O", 0.2739, 0.5855, 0.3058], ["O", 0.9001, 0.5512, 0.9223], ["O", 0.6424, 0.8556, 0.2062], ["O", 0.0936, 0.3578, 0.6476], ["Al", 0.5572, 0.1529, 0.4857], ["Ga", 0.5726, 0.9702, 0.9424], ["O", 0.2283, 0.0332, 0.0583], ["O", 0.5588, 0.8296, 0.8742], ["O", 0.4503, 0.4453, 0.9291], ["Ga", 0.8519, 0.6582, 0.3651], ["O", 0.2854, 0.3018, 0.038], ["O", 0.4689, 0.9588, 0.0638], ["Ga", 0.0388, 0.5127, 0.8394], ["Ga", 0.0957, 0.0793, 0.9724], ["Ga", 0.3696, 0.0882, 0.7158], ["O", 0.8893, 0.8441, 0.1299], ["O", 0.3684, 0.9384, 0.2566], ["O", 0.2511, 0.1904, 0.251], ["O", 0.1394, 0.1824, 0.8541], ["O", 0.5073, 0.0863, 0.6306], ["O", 0.7999, 0.203, 0.9693]]}, "structure_after_r2scan": {"lattice_angstrom": [[11.354, -0.144, 0.019], [-0.144, 11.41, 0.057], [0.019, 0.057, 11.627]], "sites_fractional": [["O", 0.6264, 0.0995, 0.8607], ["O", 0.8573, 0.3419, 0.5687], ["O", 0.0932, 0.4638, 0.4494], ["O", 0.2711, 0.6143, 0.5922], ["Al", 0.4181, 0.5957, 0.6459], ["Ga", 0.2397, 0.0323, 0.2172], ["Al", 0.3868, 0.9623, 0.4122], ["Al", 0.9473, 0.4048, 0.2207], ["O", 0.4713, 0.7079, 0.1909], ["O", 0.7168, 0.1673, 0.6035], ["Ga", 0.7738, 0.6574, 0.9084], ["Ga", 0.9732, 0.4669, 0.5671], ["Ga", 0.8964, 0.2012, 0.1103], ["O", 0.681, 0.7165, 0.5229], ["O", 0.0149, 0.5649, 0.6882], ["O", 0.0039, 0.1308, 0.6381], ["O", 0.9093, 0.6111, 0.5059], ["Al", 0.369, 0.5829, 0.181], ["Al", 0.1584, 0.8671, 0.3894], ["Al", 0.3345, 0.9572, 0.9819], ["O", 0.6307, 0.3175, 0.7672], ["Ga", 0.4246, 0.3337, 0.6218], ["Al", 0.6476, 0.2467, 0.9235], ["Al", 0.8075, 0.0587, 0.9194], ["O", 0.385, 0.0167, 0.8543], ["Al", 0.6196, 0.5915, 0.456], ["Ga", 0.8715, 0.174, 0.5617], ["Al", 0.2907, 0.1879, 0.4028], ["O", 0.466, 0.5943, 0.481], ["O", 0.6945, 0.6128, 0.3203], ["O", 0.318, 0.3249, 0.4984], ["O", 0.5194, 0.7137, 0.6706], ["O", 0.8543, 0.8093, 0.884], ["Al", 0.8064, 0.8684, 0.7373], ["O", 0.5218, 0.9112, 0.4521], ["Ga", 0.0348, 0.2501, 0.7473], ["O", 0.1398, 0.2055, 0.4604], ["O", 0.5535, 0.3043, 0.534], ["Al", 0.2055, 0.685, 0.7181], ["Ga", 0.3145, 0.5263, 0.9143], ["O", 0.0622, 0.194, 0.0946], ["O", 0.8208, 0.0211, 0.7764], ["O", 0.4692, 0.4645, 0.6995], ["Al", 0.1666, 0.3467, 0.5142], ["Al", 0.9084, 0.9185, 0.4638], ["Ga", 0.1092, 0.5566, 0.3145], ["Ga", 0.9443, 0.7095, 0.6321], ["O", 0.3515, 0.6279, 0.795], ["Ga", 0.2603, 0.2888, 0.8763], ["O", 0.0789, 0.7708, 0.0741], ["O", 0.1379, 0.6512, 0.8638], ["O", 0.0892, 0.7801, 0.6715], ["O", 0.3109, 0.8081, 0.9595], ["O", 0.7133, 0.6505, 0.0543], ["O", 0.534, 0.2275, 0.0234], ["O", 0.8748, 0.0698, 0.4373], ["O", 0.276, 0.5971, 0.0551], ["O", 0.1128, 0.9333, 0.2541], ["Ga", 0.6543, 0.0632, 0.7095], ["O", 0.6884, 0.4001, 0.9474], ["Ga", 0.4501, 0.3473, 0.0667], ["Al", 0.1773, 0.2859, 0.1508], ["Ga", 0.4184, 0.7819, 0.8219], ["O", 0.6631, 0.1603, 0.3768], ["O", 0.8887, 0.2724, 0.2794], ["O", 0.2404, 0.0241, 0.4173], ["O", 0.2204, 0.0402, 0.6544], ["Al", 0.5788, 0.4496, 0.8369], ["O", 0.8881, 0.8172, 0.3492], ["O", 0.7186, 0.969, 0.0108], ["O", 0.4418, 0.4537, 0.1772], ["O", 0.6763, 0.5082, 0.577], ["O", 0.1035, 0.9315, 0.8842], ["O", 0.6632, 0.9066, 0.6782], ["Ga", 0.1615, 0.9114, 0.7399], ["O", 0.95, 0.354, 0.8345], ["O", 0.4274, 0.1224, 0.4212], ["O", 0.296, 0.8156, 0.4377], ["Ga", 0.6412, 0.6866, 0.1813], ["Al", 0.8, 0.1505, 0.3251], ["O", 0.0601, 0.934, 0.4863], ["O", 0.8993, 0.3699, 0.0838], ["Al", 0.673, 0.6382, 0.6697], ["O", 0.9405, 0.5494, 0.2754], ["O", 0.3494, 0.2488, 0.7451], ["O", 0.9427, 0.0292, 0.9909], ["O", 0.0938, 0.7259, 0.3243], ["Ga", 0.3231, 0.659, 0.4412], ["Al", 0.7675, 0.9343, 0.1482], ["Al", 0.0154, 0.813, 0.2155], ["O", 0.8043, 0.7031, 0.72], ["Ga", 0.9691, 0.8611, 0.9818], ["Al", 0.8438, 0.3975, 0.9465], ["Al", 0.1919, 0.7147, 0.9929], ["Al", 0.4869, 0.8689, 0.1865], ["O", 0.1075, 0.4088, 0.2147], ["O", 0.816, 0.0756, 0.1948], ["O", 0.6508, 0.5848, 0.814], ["Ga", 0.58, 0.8315, 0.5664], ["Al", 0.1232, 0.0696, 0.5351], ["O", 0.191, 0.4336, 0.8606], ["O", 0.2964, 0.8228, 0.7248], ["Ga", 0.6899, 0.3457, 0.6172], ["O", 0.8802, 0.8643, 0.6004], ["O", 0.276, 0.5852, 0.3068], ["O", 0.8956, 0.547, 0.9182], ["O", 0.6429, 0.8558, 0.2071], ["O", 0.0957, 0.3574, 0.6444], ["Al", 0.5636, 0.1558, 0.4876], ["Ga", 0.5722, 0.9657, 0.9428], ["O", 0.23, 0.0336, 0.0579], ["O", 0.5575, 0.8236, 0.8783], ["O", 0.448, 0.4398, 0.9268], ["Ga", 0.8538, 0.6564, 0.3651], ["O", 0.2844, 0.3003, 0.036], ["O", 0.4667, 0.955, 0.0624], ["Ga", 0.0353, 0.5111, 0.8374], ["Ga", 0.0969, 0.0811, 0.974], ["Ga", 0.3684, 0.0881, 0.7175], ["O", 0.8908, 0.8475, 0.1313], ["O", 0.3742, 0.943, 0.2585], ["O", 0.2547, 0.1942, 0.2513], ["O", 0.1369, 0.1824, 0.8529], ["O", 0.5051, 0.0865, 0.6321], ["O", 0.8001, 0.2061, 0.9673]]}, "run_times": ["r²SCAN and HSE06 on the channel's crystal in our DFT code (8 atoms): 8 s on 16 vCPUs (Intel Xeon).", "melt, quench and vibrations of the glass with PET-MAD, 6 runs (125 atoms): 2,563 to 3,198 s each on 4 vCPUs (AMD EPYC).", "r²SCAN relaxation of the glass in our DFT code, 6 runs (125 atoms): 83 to 258 s each on 16 vCPUs (AMD EPYC).", "levels of the glass in our DFT code, once with HSE06 and twice with dielectric-dependent PBE0, 6 runs (125 atoms): 264 to 330 s each on 16 vCPUs (AMD EPYC).", "melt and quench of the insulator on the channel with PET-MAD, 10 runs (295 atoms): 912 to 1,939 s each on 16 vCPUs (AMD EPYC, Intel Xeon).", "r²SCAN relaxation of the stack in our DFT code, 10 runs (391 atoms): 160 to 506 s each on 16 vCPUs (AMD EPYC, Intel Xeon)."]}